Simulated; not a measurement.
{"formula": "Gd3MgAlS7", "space_group": "P6_3", "property": "lattice thermal conductivity", "of": {"temperature_K": 600}, "method": {"name": "the phonons' Boltzmann equation with three-phonon, four-phonon and isotope scattering but none by spins, and wave-like tunnelling between branches, on forces from r²SCAN", "program": "The DFT code, phono3py 4.13 and FourPhonon 1.3, with our own scripts for the force constants", "known_error": "In our test of r²SCAN near 300 K on 7 crystals with such strongly damped phonons, it was typically a factor of 1.4 from the measured value, and mostly too low. None of those was a metal or a magnet, or held hydrogen."}, "notes": ["The crystal is taken as perfectly ordered, and any mixing of its elements on one kind of site, as in a solid solution, would usually lower the conductivity, and greatly if their masses differ widely.", "The conductivity is a mean over directions, for the perfect lattice as it is at 0 K, whether or not that survives to this temperature.", "The force constants were fitted to the forces in 58 randomly displaced supercells, with Born charges found by perturbation theory with PBEsol, on the crystal as relaxed in that.", "The strongest bonds set the cubic forces' share, which says little of a loosely held atom.", "The carriers' medians are weighted by the heat that each mode carries, and that of the free path needn't be the product of the other two. These medians follow whichever modes still carry the heat, so more scattering can raise them.", "Branches are counted from the lowest at each wavevector.", "The phonons' mesh has 225 wavevectors, and a listed mode's share of the heat is that of all its equivalent wavevectors together. The modes nearest Γ also stand for the longer waves that the mesh misses, so their shares, and those of the lowest frequencies, depend on the mesh.", "Tunnelling between branches is in the conductivity, and is left out of the shares of the heat and of the medians.", "The heat capacity and the diffusivity too are the vibrations' alone.", "Wavevectors q are in the reciprocal axes of the conventional cell.", "The remaining notes are on the crystal's structure and ground state.", "The gap in r²SCAN is typically 20 to 30% too narrow, by our tests.", "r²SCAN can choose the wrong magnetic order, or give one to a crystal that really has none."], "caution": "Some of these results are doubtful; see the notes after them.", "structure": {"cell": {"a": 9.78, "c": 6.171}, "sites": [["Gd", "6c", 0.1512, 0.38, 0], ["Mg", "2a", 0, 0, 0.3244], ["Al", "2b", "1/3", "2/3", 0.4231], ["S", "2b", "1/3", "2/3", 0.7852], ["S", "6c", 0.0946, 0.5734, 0.2696], ["S", "6c", 0.1024, 0.2413, 0.5843]], "relaxed_in": "r²SCAN", "starting_structure": "a calculated one from the Materials Project"}, "values": {"conductivity_W_per_m_K": 1.1, "conductivity_by_axis_W_per_m_K": {"a": 0.87, "b": 0.87, "c": 1.4}, "isotopically_pure_conductivity_W_per_m_K": 1.1, "conductivity_in_100_nm_grains_W_per_m_K": 0.88, "conductivity_by_axis_within_one_100_nm_grain_W_per_m_K": {"a": 0.73, "b": 0.73, "c": 1.2}, "frequency_below_which_heat_is_carried_in_100_nm_grains_cm-1": {"50%": 40, "90%": 174}, "percent_of_heat_by_the_lowest_three_branches_in_100_nm_grains": 71, "lattice_thermal_diffusivity_mm2_per_s": 0.56, "isochoric_heat_capacity_MJ_per_m3_K": 1.89, "heat_carriers": {"median_free_path_nm": 20, "median_speed_km_per_s": 2.4, "median_lifetime_ps": 7.4, "percent_of_heat_capacity_that_carries_half_the_heat": 0.48}, "frequency_below_which_heat_is_carried_cm-1": {"50%": 36, "90%": 137}, "percent_of_heat_by_frequency_cm-1": {"0 to 25": 25, "25 to 50": 48, "50 to 75": 10, "75 to 100": 4, "100 to 125": 2, "125 to 150": 1, "150 to 175": 2, "175 to 200": 1, "200 to 225": 1, "225 to 250": 0, "over 250": 5}, "percent_of_heat_by_branch": {"1": 30, "2": 26, "3": 21, "4": 3, "5": 1, "6": 1, "7 to 72": 18}, "modes_that_carry_the_most_heat": [{"branch": 1, "at": "q = (1/5, 0, 1/9)", "equivalent_wavevectors": 12, "frequency_cm-1": 25, "speed_km_per_s": 2.3, "lifetime_ps": 17, "percent_of_heat": 8.1}, {"branch": 3, "at": "q = (0, 0, 1/9)", "equivalent_wavevectors": 2, "frequency_cm-1": 28, "speed_km_per_s": 4.5, "lifetime_ps": 26, "percent_of_heat": 7.1}, {"branch": 3, "at": "q = (1/5, 0, 0)", "equivalent_wavevectors": 6, "frequency_cm-1": 36, "speed_km_per_s": 3.8, "lifetime_ps": 8.2, "percent_of_heat": 6.4}, {"branch": 3, "at": "q = (1/5, 0, 1/9)", "equivalent_wavevectors": 12, "frequency_cm-1": 46, "speed_km_per_s": 3.6, "lifetime_ps": 5.7, "percent_of_heat": 6.2}, {"branch": 1, "at": "q = (1/5, 0, 0)", "equivalent_wavevectors": 6, "frequency_cm-1": 22, "speed_km_per_s": 2.6, "lifetime_ps": 17, "percent_of_heat": 6.2}, {"branch": 2, "at": "q = (1/5, 0, 0)", "equivalent_wavevectors": 6, "frequency_cm-1": 23, "speed_km_per_s": 2.8, "lifetime_ps": 14, "percent_of_heat": 6.1}, {"branch": 2, "at": "q = (1/5, 0, 1/9)", "equivalent_wavevectors": 12, "frequency_cm-1": 28, "speed_km_per_s": 2.6, "lifetime_ps": 11, "percent_of_heat": 6.0}, {"branch": 1, "at": "q = (1/5, 0, 2/9)", "equivalent_wavevectors": 12, "frequency_cm-1": 36, "speed_km_per_s": 2.4, "lifetime_ps": 9.9, "percent_of_heat": 3.8}], "heat_capacity_weighted_anharmonic_linewidth_percent_of_frequency": 4.2, "cubic_forces_at_classical_thermal_displacements_percent_of_harmonic": 24, "four_phonon_percent_of_heat_carrying_phonons_scattering": 11, "tunnelling_percent_of_conductivity": 25}, "ground_state": {"method": "r²SCAN", "program": "dft", "energy_above_hull_meV_per_atom": 10, "magnetic_order": "antiferromagnetic", "kind_of_order_is_decided_in_this_method": false}, "notes_on_the_results": {"notes": ["The forces are those of the antiferromagnetic state that was calculated, at 0 K. Its spins then have less symmetry than the crystal, so the fit averages the force constants over their domains, and misses the harmonic forces by 0.4%. Heat that the spins carry is left out, and so is their scattering of phonons. That scattering would lower the lattice's part, above all where the spins are disordered. In our test at 300 K, MnF₂, MnO and MnTe, and NiO and Fe₂O₃ with a U, came out at 0.7 to 1.4 times their measured conductivities, but Cr₂O₃ at 3.4 times.", "The conductivity would be 9% higher without four-phonon scattering, and unchanged in the relaxation-time approximation.", "Our own correction for the longest sound waves, which phono3py's mesh samples poorly, gives 15% of the conductivity.", "The grains' walls are taken to scatter every phonon. The conductivity in grains includes 0.27 W/(m K) of tunnelling, which was calculated again with the walls' scattering added to the modes' widths. The values by axis within one grain include tunnelling.", "Tunnelling isn't calculated again for the mean values without four-phonon scattering and with one isotope of each element, but is held at 0.27 W/(m K).", "By the fitted force constants, the lowest optical mode at Γ is 49 cm⁻¹, moving the atoms mostly perpendicular to c, with 89% of its kinetic energy on Gd and 10% on S; and the lowest mode of the waves that double the cell, at M, is 44 cm⁻¹, moving the atoms mostly perpendicular to c, with 80% of its kinetic energy on Gd and 17% on S. A mode can be low because its atoms are heavy, so these shares needn't show which atom is held most loosely.", "At 600 K its phonons are strongly damped. Heat then also shifts their frequencies, which is left out, and can change the value by a third or more.", "A separate calculation of its harmonic spectrum, by frozen waves, found no imaginary mode at its own wavevectors.", "The remaining notes are on the crystal's structure and ground state.", "The magnetic order is undecided, since the lowest states are too close to rank with confidence."]}, "run_times": {"this_property": ["Drawing of randomly displaced supercells: 3 s on 4 vCPUs (AMD EPYC).", "r²SCAN single point, 62 runs (spin-polarised): from 25 s (72 atoms, 3 k-points) to 3.3 min (120 atoms, 12 k-points) on 16 vCPUs (AMD EPYC), summing to 58 min.", "PBEsol single point, 2 runs (24 atoms, spin-polarised): 22 s (36 k-points) and 45 s (80 k-points) on 16 vCPUs (AMD EPYC).", "PBEsol relaxation (24 atoms, 36 k-points, spin-polarised, 6 steps): 47 s on 16 vCPUs (AMD EPYC).", "PBEsol single point with band energies, 2 runs (24 atoms, 80 k-points, spin-polarised): 73 s (bands at 59 k-points) and 98 s (bands at 108 k-points) on 16 vCPUs (AMD EPYC).", "PBEsol DFPT permittivity and Born charges with their ground state (24 atoms, 36 k-points, further k-points of its own for the field's response, spin-polarised): 4.2 min on 16 vCPUs (AMD EPYC).", "phono3py and FourPhonon, phonon Boltzmann transport with three-phonon scattering and randomly sampled four-phonon processes, after a fit of force constants to given forces (24 atoms, 225 three-phonon q-points): 3.1 min on 16 vCPUs (AMD EPYC).", "Together these used 19 vCPU-hours."]}}